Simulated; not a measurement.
{"material": "amorphous SiO₂/largely crystalline HfO₂ with an oxide layer of 50% Sm and 50% Te", "family": "dipole layers between amorphous silica and largely crystalline hafnia", "design": {"dopant": "Sm", "codopant": "Te", "share": 50}, "added_cations_1e14_per_cm2": {"Sm": 3.63, "Te": 3.63}, "method": "Learned potentials made this structure. NEP89 quenched the two films, and PET-MAD relaxed them, and then, with every mass set to 25 u, melted the middle of the stack at 5000 K, held it at 3200 K for 4.5 ps, cooled it to 1400 K in 9 ps and then to 100 K, and relaxed it. r²SCAN in our DFT code at 500 eV (PAW, Γ point, dipole correction) then relaxed it for up to 12 steps, towards 0.12 eV/Å. Atoms tagged 0 stayed where the potentials put them, and those tagged 2 moved as one body. The undoped stacks' and crystalline oxides' values were calculated beforehand in our DFT code, with the same PAW files. A threshold shift is the vacuum step of a blank, which is the same stack with a layer of HfO₂, less this stack's. The learned potential is poor for open 4f shells, so it melted Y in place of Sm, and only the DFT relaxation tells the two apart. There Sm is trivalent, with its 4f electrons held in the core, so their levels are left out of the gap.", "check_against_measurements": "This method missed its check: for six elements, differences between mean shifts were 0.32 V off, where 0.25 was allowed and predicting no change gives 0.44. That supports a large change's direction, and not its size. The other quantities are unchecked. No measured shift was compared for Sm. No measured shift was compared for Te.", "limits": "There is no silicon channel, gate metal or fixed charge, and the layer was put at the interface by hand. The potentials have no explicit long-range electrostatics. PET-MAD's energies favour large dipoles more than r²SCAN's do, so it probably exaggerates differences between layers. The slab's free faces can set its gap. The melt's height is fixed by an assumed volume for each oxide, which the added thickness mostly repeats.", "note": "This is one small glass. Its step scatters from glass to glass by 0.6 to 1.2 V, depending on the layer, so only the mean of many is a prediction. A state's shares are as our DFT code divides it among the atoms, and another division would give other shares.", "caution": "Some of these results are doubtful; see the notes after them.", "zero_of_the_shifts": "The blank only adds HfO₂ to HfO₂, which should shift nothing, yet its vacuum step lies 0.26 ± 0.05 V from that of the stack with no layer, for an unknown cause. So the zero of these shifts is unsure by about that much, and those from the blank were mostly more negative than the measured ones.", "threshold_shift_of_all_cells_V": {"mean": -0.492, "standard_error": 0.078, "cells": 128, "mean_from_the_stack_with_no_layer": -0.228}, "r2SCAN": {"vacuum_step_hafnia_less_silica_eV": -1.587, "slab_gap_eV": 3.449, "highest_filled_state_shares": {"Si": 0.03, "O": 0.78, "Hf": 0.0, "Te": 0.19, "Sm": 0.0}, "lowest_empty_state_shares": {"Si": 0.0, "O": 0.41, "Hf": 0.13, "Te": 0.44, "Sm": 0.01}, "threshold_shift_V": -0.254, "largest_force_left_eV_per_angstrom": 0.096, "dopants": {"Sm": {"effective_coordination_number": 5.7, "oxygen_bond_angstrom": 2.338, "share_of_its_oxygens_on_Si": 0.37, "share_of_its_oxygens_on_Hf": 0.68}, "Te": {"effective_coordination_number": 3.32, "oxygen_bond_angstrom": 1.93, "share_of_its_oxygens_on_Si": 0.5, "share_of_its_oxygens_on_Hf": 0.43}}, "Si_O_Si_bridges": 38, "oxygens_on_one_Si": 20, "O_O_bonds": 0}, "structure_from_the_learned_potentials": {"cell_angstrom": [10.5, 10.5, 30.0], "elements": "Si O O O O Si Si O O O Si O Si O O Si Si O Si Si O O O O O O O Si O O Si O O O O O O O Si O Si Si O O Si O Si O O O O Si O O O O Si O O O Si O O Si O O Si O O Si Si Si O O O O Hf O O Hf Hf O O O O O Hf O O O O O Hf O O O Hf O O O O O O Hf O O Hf Hf Hf O O O O O Hf O O Hf Hf Hf O O Hf O O Hf O O O O Hf Hf O O Hf O Hf O Hf Hf O Hf Hf O Te O Sm O O O O O O O O O Te O O Sm Sm Te O Sm O Te", "tags": "1111101001001000110101010100110100111100100110101001001000011110010110111121112112111211121211222122111121221212211111122222212121221122221222221111111111111111111111", "positions_angstrom": [[0.141, 4.471, 11.031], [7.536, 8.028, 20.777], [3.886, 10.144, 14.7], [0.187, 9.105, 11.66], [0.492, 4.057, 12.56], [1.683, 9.349, 6.104], [9.187, 6.861, 9.815], [3.358, 4.165, 8.7], [4.925, 0.256, 5.862], [8.588, 8.226, 10.486], [9.61, 0.079, 6.289], [5.833, 0.377, 8.329], [5.293, 5.362, 12.561], [0.012, 7.313, 8.981], [5.95, 8.423, 5.532], [5.747, 9.278, 8.599], [8.741, 2.05, 10.13], [5.833, 2.549, 13.191], [7.364, 8.308, 6.377], [7.175, 3.244, 12.473], [2.105, 6.207, 7.948], [0.813, 6.56, 16.035], [8.967, 1.576, 6.111], [7.9, 9.654, 15.913], [4.511, 8.769, 7.653], [5.329, 8.729, 10.083], [7.072, 8.589, 7.96], [4.584, 9.181, 6.059], [9.17, 0.5, 10.433], [2.886, 8.516, 11.183], [1.116, 0.447, 8.409], [4.357, 4.28, 11.647], [8.209, 4.13, 6.801], [3.106, 8.949, 5.381], [10.252, 9.29, 17.032], [4.986, 6.877, 12.013], [7.467, 2.491, 11.061], [8.288, 2.774, 13.53], [8.014, 2.541, 7.033], [8.266, 6.064, 8.701], [7.196, 9.404, 20.007], [0.682, 6.831, 7.576], [0.907, 7.991, 6.498], [2.14, 10.494, 12.645], [9.133, 9.573, 11.301], [1.533, 2.036, 8.394], [9.129, 8.566, 16.105], [8.243, 2.182, 8.605], [1.506, 4.987, 10.295], [2.145, 10.183, 7.416], [6.48, 2.259, 6.625], [1.692, 9.634, 11.315], [10.131, 0.107, 7.846], [10.202, 5.732, 6.92], [2.108, 5.44, 14.065], [7.892, 6.78, 6.207], [8.597, 5.654, 7.151], [3.987, 2.076, 7.434], [8.492, 9.428, 5.969], [9.614, 5.747, 10.943], [2.333, 10.018, 14.232], [3.783, 6.504, 9.825], [9.947, 3.139, 10.376], [5.31, 1.259, 7.066], [0.48, 10.253, 5.41], [3.503, 2.038, 10.111], [3.064, 2.584, 8.633], [1.487, 10.426, 9.915], [8.237, 9.936, 12.57], [2.675, 5.5, 9.267], [4.251, 7.698, 10.792], [1.565, 3.948, 13.809], [3.532, 0.3, 20.734], [7.185, 3.952, 16.675], [1.863, 9.392, 22.805], [5.242, 3.509, 18.866], [1.415, 1.866, 16.678], [2.821, 2.943, 13.385], [8.862, 9.392, 22.803], [3.727, 9.536, 19.181], [1.89, 6.94, 20.419], [3.614, 9.065, 24.618], [7.024, 5.505, 20.904], [0.219, 5.76, 21.071], [10.482, 0.22, 20.832], [1.859, 1.419, 22.604], [10.345, 6.08, 17.711], [0.003, 2.888, 20.65], [3.666, 5.568, 20.702], [5.362, 4.14, 22.804], [7.201, 2.93, 20.796], [8.863, 4.144, 22.807], [5.464, 7.006, 20.552], [10.076, 4.129, 17.164], [3.612, 1.373, 24.558], [0.111, 6.625, 24.568], [3.614, 0.004, 23.087], [2.055, 8.385, 14.294], [7.113, 6.624, 24.563], [1.864, 4.143, 22.802], [4.079, 8.107, 17.525], [8.223, 2.374, 18.685], [0.441, 1.076, 18.441], [4.305, 0.554, 16.434], [0.115, 3.814, 24.617], [3.449, 2.304, 16.176], [5.362, 7.919, 24.194], [0.112, 0.006, 23.088], [7.159, 4.103, 19.114], [7.111, 3.814, 24.619], [10.133, 7.569, 19.34], [0.112, 9.067, 24.617], [8.86, 1.42, 22.607], [2.009, 2.991, 18.364], [3.344, 4.331, 18.999], [3.242, 2.941, 20.514], [4.123, 5.155, 17.003], [8.899, 1.783, 20.522], [8.925, 6.495, 20.549], [8.862, 7.92, 24.194], [8.864, 6.671, 22.61], [3.614, 6.623, 24.566], [5.362, 2.668, 24.193], [5.36, 1.419, 22.607], [0.112, 1.373, 24.56], [1.564, 1.835, 20.179], [7.111, 9.065, 24.618], [5.737, 8.868, 19.528], [5.36, 6.667, 22.61], [6.076, 1.369, 15.725], [8.862, 2.668, 24.193], [1.862, 7.921, 24.197], [0.9, 3.204, 15.101], [2.804, 0.215, 17.746], [0.113, 5.258, 23.094], [5.363, 9.39, 22.801], [3.613, 5.257, 23.092], [7.113, 1.372, 24.564], [0.028, 9.631, 18.926], [7.113, 5.255, 23.092], [1.861, 6.671, 22.613], [1.863, 2.668, 24.189], [7.114, 0.006, 23.09], [3.612, 3.814, 24.617], [5.192, 6.726, 16.965], [5.378, 0.527, 18.288], [5.191, 1.846, 20.406], [8.995, 1.85, 15.915], [9.749, 8.327, 14.625], [5.12, 5.202, 14.142], [7.086, 0.225, 20.943], [1.467, 0.431, 15.248], [8.335, 9.881, 18.956], [8.769, 5.331, 18.954], [6.835, 4.82, 12.233], [1.778, 5.82, 18.762], [8.928, 3.75, 15.696], [3.709, 7.988, 20.626], [1.787, 8.806, 19.442], [7.748, 0.681, 14.191], [7.489, 0.842, 17.379], [0.723, 7.023, 14.208], [5.878, 6.193, 18.691], [5.181, 3.57, 15.515], [8.794, 7.14, 16.835], [4.046, 2.403, 11.992]]}, "structure_after_r2SCAN": {"cell_angstrom": [10.5, 10.5, 30.0], "elements": "Si O O O O Si Si O O O Si O Si O O Si Si O Si Si O O O O O O O Si O O Si O O O O O O O Si O Si Si O O Si O Si O O O O Si O O O O Si O O O Si O O Si O O Si O O Si Si Si O O O O Hf O O Hf Hf O O O O O Hf O O O O O Hf O O O Hf O O O O O O Hf O O Hf Hf Hf O O O O O Hf O O Hf Hf Hf O O Hf O O Hf O O O O Hf Hf O O Hf O Hf O Hf Hf O Hf Hf O Te O Sm O O O O O O O O O Te O O Sm Sm Te O Sm O Te", "tags": "1111101001001000110101010100110100111100100110101001001000011110010110111121112112111211121211222122111121221212211111122222212121221122221222221111111111111111111111", "positions_angstrom": [[0.134, 4.51, 11.018], [7.498, 8.293, 20.735], [4.034, 10.249, 14.519], [0.184, 9.128, 11.634], [0.488, 4.142, 12.547], [1.683, 9.349, 6.104], [9.181, 6.875, 9.802], [3.358, 4.165, 8.7], [4.925, 0.256, 5.862], [8.587, 8.252, 10.43], [9.61, 0.079, 6.289], [5.833, 0.377, 8.329], [5.324, 5.461, 12.464], [0.012, 7.313, 8.981], [5.95, 8.423, 5.532], [5.747, 9.278, 8.599], [8.758, 2.078, 10.12], [5.949, 2.719, 13.18], [7.364, 8.308, 6.377], [7.238, 3.418, 12.382], [2.105, 6.207, 7.948], [0.958, 6.786, 15.986], [8.967, 1.576, 6.111], [7.934, 9.792, 15.696], [4.511, 8.769, 7.653], [5.312, 8.776, 10.08], [7.072, 8.589, 7.96], [4.584, 9.181, 6.059], [9.203, 0.538, 10.426], [2.849, 8.516, 11.134], [1.116, 0.447, 8.409], [4.39, 4.338, 11.598], [8.209, 4.13, 6.801], [3.106, 8.949, 5.381], [10.204, 9.649, 16.94], [4.981, 6.97, 11.966], [7.473, 2.518, 11.038], [8.417, 3.028, 13.391], [8.014, 2.541, 7.033], [8.266, 6.064, 8.701], [7.182, 9.66, 19.952], [0.682, 6.831, 7.576], [0.907, 7.991, 6.498], [2.176, 10.554, 12.558], [9.135, 9.583, 11.254], [1.533, 2.036, 8.394], [9.225, 8.804, 15.939], [8.243, 2.182, 8.605], [1.503, 5.003, 10.284], [2.145, 10.183, 7.416], [6.48, 2.259, 6.625], [1.684, 9.651, 11.284], [10.131, 0.107, 7.846], [10.202, 5.732, 6.92], [2.174, 5.487, 14.032], [7.892, 6.78, 6.207], [8.597, 5.654, 7.151], [3.987, 2.076, 7.434], [8.492, 9.428, 5.969], [9.608, 5.778, 10.94], [2.464, 10.087, 14.123], [3.788, 6.514, 9.801], [9.955, 3.172, 10.367], [5.31, 1.259, 7.066], [0.48, 10.253, 5.41], [3.472, 2.073, 10.138], [3.064, 2.584, 8.633], [1.488, 10.442, 9.896], [8.192, 9.912, 12.485], [2.675, 5.5, 9.267], [4.227, 7.736, 10.748], [1.601, 4.015, 13.741], [3.412, 0.616, 20.592], [7.291, 4.157, 16.578], [1.842, 9.698, 22.694], [5.258, 3.841, 18.661], [1.473, 1.956, 16.611], [2.804, 2.98, 13.24], [8.84, 9.698, 22.693], [3.704, 9.804, 19.084], [1.889, 7.2, 20.32], [3.592, 9.371, 24.507], [6.996, 5.793, 20.771], [0.194, 6.051, 20.963], [10.45, 0.474, 20.742], [1.838, 1.725, 22.493], [10.382, 6.31, 17.6], [0.066, 3.163, 20.564], [3.663, 5.867, 20.556], [5.341, 4.446, 22.693], [7.256, 3.259, 20.672], [8.842, 4.449, 22.696], [5.45, 7.278, 20.434], [10.116, 4.38, 17.046], [3.591, 1.678, 24.447], [0.09, 6.931, 24.458], [3.593, 0.31, 22.976], [2.224, 8.449, 14.184], [7.091, 6.929, 24.452], [1.842, 4.449, 22.692], [4.16, 8.499, 17.34], [8.25, 2.62, 18.589], [0.451, 1.322, 18.39], [4.298, 0.668, 16.296], [0.094, 4.12, 24.506], [3.468, 2.426, 16.057], [5.341, 8.225, 24.083], [0.09, 0.312, 22.978], [7.202, 4.368, 18.949], [7.09, 4.12, 24.508], [10.108, 7.83, 19.22], [0.09, 9.373, 24.506], [8.839, 1.726, 22.496], [2.075, 3.202, 18.22], [3.325, 4.619, 18.848], [3.239, 3.28, 20.401], [4.085, 5.525, 16.906], [8.954, 2.1, 20.428], [8.9, 6.776, 20.432], [8.84, 8.226, 24.084], [8.842, 6.977, 22.499], [3.592, 6.929, 24.455], [5.34, 2.974, 24.082], [5.339, 1.724, 22.497], [0.091, 1.679, 24.449], [1.631, 2.096, 20.078], [7.089, 9.371, 24.507], [5.707, 9.168, 19.489], [5.339, 6.972, 22.499], [6.044, 1.498, 15.634], [8.841, 2.974, 24.082], [1.84, 8.226, 24.087], [0.938, 3.28, 15.037], [2.768, 0.455, 17.652], [0.091, 5.564, 22.984], [5.342, 9.696, 22.691], [3.592, 5.563, 22.982], [7.092, 1.678, 24.454], [0.007, 9.876, 18.856], [7.092, 5.561, 22.981], [1.84, 6.977, 22.502], [1.841, 2.974, 24.079], [7.092, 0.312, 22.98], [3.591, 4.12, 24.507], [5.197, 7.043, 16.806], [5.32, 0.753, 18.177], [5.218, 2.129, 20.235], [9.038, 2.07, 15.781], [9.975, 8.557, 14.525], [5.195, 5.367, 14.045], [7.102, 0.514, 20.836], [1.651, 0.498, 15.178], [8.334, 10.037, 18.891], [8.788, 5.597, 18.841], [6.855, 4.96, 12.059], [1.766, 6.07, 18.669], [9.016, 3.955, 15.569], [3.69, 8.278, 20.536], [1.774, 9.032, 19.31], [7.68, 0.871, 13.982], [7.561, 1.003, 17.251], [0.847, 7.146, 14.153], [5.904, 6.559, 18.524], [5.22, 3.763, 15.503], [8.906, 7.373, 16.663], [4.113, 2.466, 11.949]]}, "notes_on_the_results": {"known_limit": "Where our DFT code holds a lanthanide's 4f shell in the core, it uses pslibrary's PAW files with an added f projector. That projector was set by agreement with VASP, so a repeat in VASP isn't wholly independent. "}, "run_times": ["melt and quench of 2 cells with the learned potential PET-MAD, 64 runs (166 atoms): 2,149 to 7,914 s each on 4 vCPUs (AMD EPYC, Intel Xeon).", "r²SCAN relaxation in our DFT code, 128 runs (166 atoms): 129 to 959 s each on 16 vCPUs (AMD EPYC, Intel Xeon).", "HSE06 single point in our DFT code, 4 runs (166 atoms): 522 to 1,186 s each on 16 vCPUs (AMD EPYC, Intel Xeon)."]}